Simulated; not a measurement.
{"formula": "CuScSnTe2Se", "space_group": "Cmcm", "property": "spin–orbit splittings at the band edges", "method": {"name": "r²SCAN with spin–orbit coupling", "program": "dft", "known_error": "In our tests on 11 semiconductors with no atom heavier than tellurium, r²SCAN's split-off energies were typically 5% under the measured ones (in Carrier and Wei, arXiv:cond-mat/0403409), while its gaps are usually too narrow, and its spin splittings have had only one test against measurement (Sakano et al., arXiv:1205.3005)."}, "notes": ["The bands, and so the gap, were made self-consistent with spin–orbit coupling, with no atom moved.", "The crystal has an inversion, which with time reversal keeps every level twofold, so no band's spins are split.", "Coordinates of k are in the reciprocal axes of the conventional cell.", "The remaining notes are on the crystal's structure and ground state.", "r²SCAN puts Cu's and Ag's filled d levels too high, so such a compound's gap is typically 0.6 to 1.1 eV too narrow, and can close.", "With spin–orbit coupling a gap in r²SCAN is usually too narrow, so it needn't be nearer the real one than the gap without."], "structure": {"cell": {"a": 4.125, "b": 14.147, "c": 10.214}, "sites": [["Cu", "4c", 0, 0.4777, 0.25], ["Sc", "4a", 0, 0, 0], ["Sn", "4c", 0, 0.7357, 0.25], ["Te", "8f", 0, 0.3573, 0.0584], ["Se", "4c", 0, 0.0728, 0.25]], "relaxed_in": "r²SCAN", "starting_structure": "a calculated one from the Open Quantum Materials Database"}, "values": {"r²SCAN_gap_without_the_coupling_eV": 0.91, "r²SCAN_gap_with_the_coupling_eV": 0.73, "valence_top_at": "zone-boundary point k = (0, 1, 0)", "conduction_bottom_at": "zone-boundary point k = (0.5, 0.5, 0)", "valence_spin_splitting_meV": 0, "valence_spin_splitting_coefficient_α_eV_Å": 0, "conduction_spin_splitting_meV": 0, "conduction_spin_splitting_coefficient_α_eV_Å": 0}, "ground_state": {"method": "r²SCAN", "program": "dft", "energy_above_hull_meV_per_atom": 103, "magnetic_order": "none"}, "notes_on_the_results": {"notes": ["Without the coupling, the valence edge at the zone-boundary point k = (0, 1, 0) has three levels within 547 meV. With it, the second pair of levels there lies 252 meV lower than the first, and the third 756 meV lower. The closest fit to one threefold level has a split-off energy of 441 meV. That doesn't count as a value, since levels so far apart may be unrelated, and fit by chance.", "Without the coupling, the conduction edge isn't a threefold level that lies clear of the other bands, so it gets no split-off energy."]}, "run_times": {"this_property": ["r²SCAN+SOC single point with band energies (12 atoms, 81 k-points, with a search for the band edges over many further k-points): 22 s on 16 vCPUs (AMD EPYC)."]}}